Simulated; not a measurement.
{"formula": "MoCrRh4", "space_group": "Amm2", "property": "altermagnetism and spin splitting", "method": {"name": "r²SCAN", "program": "dft", "known_error": "Its classing of a given order agreed with a second analysis for all 137 antiferromagnets in our tests, so it is as sure as the calculated order and structure."}, "notes": ["The remaining notes are on the crystal's structure and ground state.", "r²SCAN puts the magnetic metals Cr, Fe and Co too low in energy beside many of their compounds, so one that has been made can seem unstable, most of all where that element is among its competing phases.", "r²SCAN can give a metal moments that are too large, or that the real one lacks, and can choose the wrong order."], "values": {"is_altermagnet": false, "largest_spin_moment_within_a_sphere_μB": 2.62}, "structure": {"cell": {"a": 4.333, "b": 2.731, "c": 14.056}, "sites": [["Mo", "2a", 0, 0, 0], ["Cr", "2b", 0.5, 0, 0.2223], ["Rh", "2a", 0, 0, 0.3352], ["Rh", "2a", 0, 0, 0.6697], ["Rh", "2b", 0.5, 0, 0.5569], ["Rh", "2b", 0.5, 0, 0.8858]], "relaxed_in": "r²SCAN", "starting_structure": "a calculated one from the Alexandria database"}, "ground_state": {"method": "r²SCAN", "program": "dft", "energy_above_hull_meV_per_atom": 57, "magnetic_order": "antiferromagnetic"}, "notes_on_the_results": {"notes": ["In the calculated order, spins are opposed in all of the Cr–Cr pairs at 2.73 Å. The real crystal's pattern can be another.", "It isn't an altermagnet, since a translation takes one spin's atoms to the other's, which makes the two spins' bands the same at every k-point. None of the orders that were searched is one."]}}